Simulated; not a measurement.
{"property": "capture of carriers at a defect's level", "host": "germanium", "formula": "Ge", "space_group": "Fd-3m", "defect": "In on a site of Ge next to S on a site of Ge", "symbol": "In_Ge–S_Ge", "level": "(+1/0)", "series": ["Capture at the levels of In_Ge–S_Ge in germanium", "Capture at the (+1/0) level of In_Ge in germanium, alone and with a neighbouring defect", "Capture at the (+1/0) level of S_Ge in germanium, alone and with a neighbouring defect"], "method": "Every value is calculated by DFT, and not measured, in our plane-wave PAW DFT code. Each is under its method's name: the screened hybrid HSE06; DD-r²SCAN, which is r²SCAN with a share of 1/ε∞ = 0.065 of unscreened exact exchange; the middle-range hybrid HISS; or plain r²SCAN, whose gap is too narrow. The cell has 216 sites, on the measured lattice (at 298 K, doi:10.1107/S0021889875010965), with a shifted 2×2×2 k-mesh and smooth cutoffs centred on 360 eV (HSE06 and HISS) and 390 eV (DD-r²SCAN and r²SCAN). The defect's runs and the band edges take large frozen cores for Ge. Each charge's start came from a search of many sites, shapes and spins in r²SCAN and HSE06, on an earlier build. HSE06 relaxed those starts. To find two states that a downhill path joins, one charge's structure is then given the other charge and relaxed. Each method relaxed both states at those spins, and followed each along the line through the minima, with closed shells kept unpolarised. Lower electronic states were searched for at both minima's structures, and not at the other points. The points take a looser SCF tolerance than the default, which moved a test's energy by under 0.2 meV. Where the carrier leaves its orbital on the defect, the difference of the two curves is extended as a straight line. Levels have Kumagai and Oba's correction (Phys. Rev. B 89, 195205), and count from that method's own band edges. Cross-sections follow Alkauskas, Yan and Van de Walle (Phys. Rev. B 90, 075202), on each method's anharmonic curves. All take HSE06's electron–phonon coupling with the bands within 26 meV of the edge, uncorrected for the cell's charge, and a point charge's Sommerfeld factor at HSE06's harmonic mean mass. That analysis is by our own code. There is no spin–orbit coupling, dispersion term, vibrational entropy or narrowing of the gap by vibrations.", "lab_check": {"result": "This kind missed most of the marks that were set before it was compared with measurements. Only its levels passed. The figures are HSE06's, mostly for Si, Ge and GaN, and no gate oxide or silicon nitride was checked.", "levels": "Passed in HSE06 and DD-r²SCAN, and missed in the other two. 55 of 57 were found, and missed by 0.13 eV on average (10% of the gap), and by up to 0.67. DD-r²SCAN's missed by 0.13, HISS's by 0.18 and r²SCAN's by 0.28. Differences within a host missed by 0.14 eV, which is 90% of their mean size, though those over 0.2 eV had the right sign in 93% of pairs. The only three in oxides (Ga₂O₃ and ZnO) were all about 0.4 eV too shallow (34 to 71% of their depth). HSE06's gaps of GaN and AlN are 8% too narrow, and the other hybrids' 5 to 16% too wide. Oxides' gaps may be further off.", "relaxation_energies": "Missed. 20 were too large by 0.17 eV on average (53% of the measured mean), as an offset and not a factor, and the other hybrids' were larger still. In GaN about 0.07 eV of that comes from how the measured ones are defined. Changes within a host were good to 28%, and those over 0.1 eV had the right sign in 96% of pairs. Ten phonon energies were 37% too low, largely as they leave out the ions beyond the cell.", "light": "Missed. All 16 energies were too low, by 0.45 eV on average (17%; DD-r²SCAN's missed by 12% and HISS's by 11%) and by up to 1.3 in ZnO, though changes over 0.2 eV within a host all had the right sign. Ten widths in GaN were within 11% on average, but their order was unreliable.", "cross_sections": "Missed badly. 30 of 44 got a value. The 16 that release under three times their relaxation energy were off by a median factor of 10, and by up to 10⁵. The other 14 were off by a median factor of about 6,000, and by up to 10¹⁰ or more, nearly all too low, as were all 7 at attractive centres.", "barriers": "Missed. The cross-sections' own had a value for only 11, which missed by 0.02 eV on average, or as much as their size. Of the 16 classical barriers on the curves, 8 were under 0.1 eV, and the rest were 0.12 to 2.3 eV. So a high barrier or a small cross-section here doesn't show that the real capture is slow."}, "known_error": "A random sample, of 69 levels of 25 defects, was repeated in HSE06 in a cell about twice as large, at one k-point. In gaps over 2 eV the levels moved by 0.3% of the gap on average, the relaxation energies by 1.5% of their mean and the barriers by 5% of theirs. In narrower gaps those were 1.3%, 7% and 27%, the last mostly in a few cases. Cross-sections typically moved under twofold, but at worst by over 10⁵ (in Ge). By the later, fuller set of those repeats, about one in nine distances between the minima, and one in seven Huang–Rhys factors, moved by 10% or more. Searching 26 crossings in all coordinates changed their barriers by about 20% of their mean, and lowered 5 by over 0.1 eV. In a small cell, VASP's HSE06 repeated 172 sums of the two relaxation energies to 0.3% of their mean in the wider gaps, and to 0.5% in the narrower. In one more it ended in another electronic state, and was 55% higher. A barrier that rests on an extended curve is rough. Searching 61 defects again, with three times the random moves, found a lower state at 7 of their 183 stable charges (4%).", "definitions": "Q is the mass-weighted distance along the straight line from the higher charge's minimum (x = 0) to the lower's (x = 1). A charge's relaxation energy is its energy at the other's structure above its own minimum. Its phonon energy is from the cell's curvature along Q about that minimum, and its Huang–Rhys factor counts the phonons in its relaxation. A barrier on the curves is the least classical energy at which the two states meet, with the carrier at its band's edge. Tunnelling or a crossing off the line can make a real activation energy far lower, and a repulsive centre's field adds to it. Marcus's is (released − λ)²/4λ, for the mean relaxation energy λ, where the two are within twofold. A capture is inverted if it releases more than the final charge's relaxation energy. Light's energies are vertical ones, between the level and that band's edge. They're given where they lie in the gap and both charges keep the carrier on the defect, and don't show that it glows. A width is at half height, for a Gaussian. It takes one vibration along the line for all those in the cell, and so is narrower than they would give wherever soft and stiff ones both take part. A cross-section is for direct capture by many phonons alone, into one final structure, and is the coefficient over √(3kT/m), with the density-of-states mass. It leaves out capture through excited or hydrogen-like states, other vibrations, Auger capture and light, so a real one can be far larger. The carrier is taken to be in its band, though many oxides trap holes by themselves. A host's atom between the sites, with an empty site beside it, has sometimes just swung aside by about 1 Å, with its bonds whole. A small v is a vacancy.", "notes_with_values_in_HSE06_unless_they_name_another_method": ["Some of these results are doubtful; see the notes after them."], "band_gap_eV": {"HSE06": 0.79, "DD-r²SCAN": 0.7, "HISS": 1.06, "r²SCAN": 0.45}, "level_above_valence_band_eV": {"HSE06": 0.58, "DD-r²SCAN": 0.47, "HISS": 0.8}, "distance_between_the_minima_u½Å": {"HSE06": 1.64, "DD-r²SCAN": 1.59, "HISS": 1.7}, "longest_move_of_an_atom_Å": {"HSE06": 0.08, "DD-r²SCAN": 0.08, "HISS": 0.09}, "states": [{"charge": 1, "net_spin_μB": 0, "structure_in_HSE06": "One S lies on a 4-fold site of Ge, with 3 Ge at 2.46 Å and 1 In at 2.68 Å. One In lies on a 4-fold site of Ge, with 3 Ge at 2.56 Å and 1 S at 2.68 Å. Those two atoms are 2.68 Å apart.", "relaxation_energy_eV": {"HSE06": 0.05, "DD-r²SCAN": 0.05, "HISS": 0.06}, "phonon_energy_meV": {"HSE06": 12, "DD-r²SCAN": 12, "HISS": 13}, "Huang_Rhys_factor": {"HSE06": 4.0, "DD-r²SCAN": 3.7, "HISS": 4.5}}, {"charge": 0, "net_spin_μB": 1, "structure_in_HSE06": "One S lies on a 4-fold site of Ge, with 3 Ge at 2.48 Å and 1 In at 2.64 Å. One In lies on a 4-fold site of Ge, with 3 Ge at 2.57 Å and 1 S at 2.64 Å. Those two atoms are 2.64 Å apart.", "relaxation_energy_eV": {"HSE06": 0.04, "DD-r²SCAN": 0.04, "HISS": 0.05}, "phonon_energy_meV": {"HSE06": 11, "DD-r²SCAN": 11, "HISS": 12}, "Huang_Rhys_factor": {"HSE06": 3.4, "DD-r²SCAN": 3.2, "HISS": 4.0}}], "electron_capture": {"reaction": "In_Ge–S_Ge(+1) + e⁻ → In_Ge–S_Ge(0)", "centre": "attractive", "energy_released_eV": {"HSE06": 0.22, "DD-r²SCAN": 0.23, "HISS": 0.26}, "barrier_rests_on_an_extended_curve_in": "HSE06, DD-r²SCAN and HISS", "barrier_on_the_curves_eV": {"HSE06": 0.27, "DD-r²SCAN": 0.36, "HISS": 0.28}, "Marcus's_barrier_eV": {"HSE06": 0.17, "DD-r²SCAN": 0.22, "HISS": 0.2}, "emitted_light_eV": {"HSE06": 0.18, "DD-r²SCAN": 0.19, "HISS": 0.21}, "its_width_at_0_K_eV": {"HSE06": 0.04, "DD-r²SCAN": 0.04, "HISS": 0.05}, "absorbed_light_that_frees_the_carrier_eV": {"HSE06": 0.26, "DD-r²SCAN": 0.28, "HISS": 0.32}, "no_cross_section": "No usable electron–phonon coupling was obtained."}, "hole_capture": {"reaction": "In_Ge–S_Ge(0) + h⁺ → In_Ge–S_Ge(+1)", "centre": "neutral", "energy_released_eV": {"HSE06": 0.58, "DD-r²SCAN": 0.47, "HISS": 0.8}, "barrier_on_the_curves_eV": {"HSE06": 1.16, "DD-r²SCAN": 0.72, "HISS": 2.32}, "Marcus's_barrier_eV": {"HSE06": 1.63, "DD-r²SCAN": 1.14, "HISS": "over 2.5"}, "emitted_light_eV": {"HSE06": 0.53, "DD-r²SCAN": 0.43, "HISS": 0.75}, "its_width_at_0_K_eV": {"HSE06": 0.06, "DD-r²SCAN": 0.06, "HISS": 0.07}, "absorbed_light_that_frees_the_carrier_eV": {"HSE06": 0.61, "DD-r²SCAN": 0.51, "HISS": 0.85}, "doubts_on_the_cross_section": "In HSE06 the capture releases over three times its relaxation energy, where one vibration gives far too little, and other routes usually take over.", "direct_multiphonon_cross_section_at_300_K_cm²": {"HSE06": "under 1e-24", "DD-r²SCAN": 2.1e-24, "HISS": "under 1e-24"}, "in_HSE06": {"coupling_eV_per_u½Å": 0.0037, "coupling_taken_at": "In_Ge–S_Ge(0)", "Sommerfeld_factor_at_300_K": 1.0}}, "agreement_between_methods": {"the_level_lies": {"in the gap's upper half": "HSE06, DD-r²SCAN and HISS"}, "the_lower_barrier_on_the_curves_is": {"the electron's": "HSE06, DD-r²SCAN and HISS"}, "the_electron's_capture_is": {"inverted": "HSE06, DD-r²SCAN and HISS"}, "the_hole's_capture_is": {"inverted": "HSE06, DD-r²SCAN and HISS"}, "range_of_λ_among_the_hybrids_as_percent_of_its_mean": 27}, "atoms_in_HSE06": {"orbital_that_takes_the_carrier": "By Löwdin's projections at x = 0.5 and one k-point, which can make like atoms differ, it has 12% on Ge2 (mostly p), 12% on Ge1 (mostly p), 8% on Ge3 (mostly p) and 8% on S1 (mostly s), and 27% on the half of the atoms that is furthest from the defect.", "bonds_and_near_distances_that_change_most_Å_from_+1_to_0": ["S1–In1 2.681 → 2.637", "Ge8–Ge2 2.472 → 2.451", "Ge3–Ge9 2.472 → 2.451", "Ge3–Ge10 2.472 → 2.451", "Ge11–Ge2 2.472 → 2.451", "Ge1–Ge7 2.472 → 2.451"], "columns": "atom | place at x = 0, in Å from the defect's middle | move to x = 1, in Å | moments at x = 0 and 1, in μB", "nearest_atoms": ["S1 | -0.77 -0.77 0.77 | -0.02 -0.02 0.02 | 0.00 0.06", "In1 | 0.77 0.77 -0.77 | -0.05 -0.05 0.05 | 0.00 0.02", "Ge1 | -2.12 -2.12 -0.78 | 0.00 0.00 -0.04 | 0.00 0.11", "Ge2 | -2.12 0.78 2.12 | 0.00 0.04 0.00 | 0.00 0.11", "Ge3 | 0.78 -2.12 2.12 | 0.04 0.00 0.00 | 0.00 0.11", "Ge4 | 2.22 2.22 0.76 | -0.02 -0.02 0.00 | 0.00 0.00", "Ge5 | 2.22 -0.76 -2.22 | -0.02 0.00 0.02 | 0.00 0.00", "Ge6 | -0.76 2.22 -2.22 | 0.00 -0.02 0.02 | 0.00 0.00", "Ge7 | -3.48 -0.61 -2.18 | -0.01 -0.01 -0.02 | 0.00 0.02", "Ge8 | -3.48 2.18 0.61 | -0.01 0.02 0.01 | 0.00 0.02", "Ge9 | 2.18 -3.48 0.61 | 0.02 -0.01 0.02 | 0.00 0.02", "Ge10 | 2.18 -0.61 3.48 | 0.02 -0.02 0.01 | 0.00 0.02", "Ge11 | -0.61 2.18 3.48 | -0.02 0.02 0.01 | 0.00 0.02"]}, "curves_in_HSE06": {"columns": "x | Q in u½Å | the cell's energy in eV above its own minimum, of In_Ge–S_Ge(+1) | of In_Ge–S_Ge(0). Brackets mark a point that the curve leaves out, as one charge's electrons are changing their state there or before it, and a dash one that wasn't obtained.", "points": ["-7.43 | -12.20 | 2.596 | –", "-5.43 | -8.91 | 1.397 | –", "-3.53 | -5.81 | 0.597 | (0.747)", "-1.69 | -2.78 | 0.138 | (0.261)", "0.00 | 0.00 | 0.000 | 0.039", "0.25 | 0.41 | 0.003 | 0.022", "0.50 | 0.82 | 0.012 | 0.010", "0.75 | 1.23 | 0.027 | 0.003", "1.00 | 1.64 | 0.048 | 0.000", "2.86 | 4.70 | 0.401 | 0.154", "4.63 | 7.61 | 1.062 | 0.618", "6.37 | 10.47 | 2.033 | 1.411", "8.18 | 13.44 | 3.380 | 2.609"]}, "host_crystal": {"primitive_cell_Å": ["0.0000 2.8289 -2.8289", "-2.8285 -2.8288 0.0000", "0.0000 2.8289 2.8289"], "supercell_matrix": [[3, 6, 3], [3, 0, 3], [3, 0, -3]], "nearest_image_Å": 17, "means_over_directions_in_HSE06": {"optical_permittivity": 15.36, "static_permittivity": 15.4}, "masses_of_one_band_and_valley_in_HSE06": {"electron": {"density_of_states": 0.21, "harmonic_mean": 0.12}, "hole": {"density_of_states": 0.39, "harmonic_mean": 0.077}}}, "notes_on_the_results": {"notes_with_values_in_HSE06_unless_they_name_another_method": ["In HSE06 and DD-r²SCAN part of the carrier's orbital lies far from the defect's middle, so its values may depend on the cell's size.", "In r²SCAN a carrier spread over the cell on relaxing, so there are no values."]}, "run_times": ["HSE06 relaxation and search for lower electronic states in our DFT code, 3 runs (216 atoms): 32 to 46 s each on one H100.", "HSE06 in our DFT code: both charges' relaxations, the points of both curves, and the searches for lower electronic states (216 atoms): 389 s on one H100.", "HSE06 relaxation of the perfect supercell, and band edges in the primitive cell, in our DFT code (216 atoms): 15 s on one H100.", "HSE06 electron–phonon couplings with the band edges in our DFT code (216 atoms): 186 s on one H100.", "DD-r²SCAN in our DFT code: both charges' relaxations, the points of both curves, and the searches for lower electronic states (216 atoms): 533 s on one H100.", "DD-r²SCAN relaxation of the perfect supercell, and band edges in the primitive cell, in our DFT code (216 atoms): 21 s on one H200.", "HISS in our DFT code: both charges' relaxations, the points of both curves, and the searches for lower electronic states (216 atoms): 375 s on one H100.", "HISS relaxation of the perfect supercell, and band edges in the primitive cell, in our DFT code (216 atoms): 36 s on one H200.", "r²SCAN in our DFT code: both charges' relaxations, the points of both curves, and the searches for lower electronic states (216 atoms): 3,965 s on 32 vCPUs (Intel Xeon 6975P-C).", "r²SCAN relaxation of the perfect supercell, and band edges in the primitive cell, in our DFT code (216 atoms): 46 s on 32 vCPUs (AMD EPYC)."]}